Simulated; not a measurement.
{"formula": "NbSe2", "space_group": "P-6m2", "property": "a calculation that gave no result", "of": {"calculation": "a calculation of field gradients", "settings": {"element": "Nb", "spin_orbit": false}}, "method": {"name": "a calculation of field gradients, for the crystal as relaxed in r²SCAN+rVV10", "program": "dft"}, "notes": ["The remaining notes are on the crystal's structure and ground state.", "r²SCAN+rVV10 can give a metal moments that are too large, or that the real one lacks, and can choose the wrong order."], "caution": "The crystal's structure or ground state is in some doubt; see the notes after the results.", "structure": {"cell": {"a": 3.481, "c": 25.451}, "sites": [["Nb", "1a", 0, 0, 0], ["Nb", "1d", "1/3", "2/3", 0.5], ["Nb", "2g", 0, 0, 0.2474], ["Se", "2g", 0, 0, 0.4346], ["Se", "2h", "1/3", "2/3", 0.1827], ["Se", "2i", "2/3", "1/3", 0.0653], ["Se", "2i", "2/3", "1/3", 0.3123]], "relaxed_in": "r²SCAN+rVV10", "starting_structure": "a calculated one from the Materials Project"}, "ground_state": {"method": "r²SCAN+rVV10", "program": "dft", "energy_above_hull_meV_per_atom": 24, "magnetic_order": "ferromagnetic", "kind_of_order_is_decided_in_this_method": false}, "notes_on_the_results": {"notes": ["The electrons settled in another state when they were calculated again.", "The remaining notes are on the crystal's structure and ground state.", "The crystal lies 24 meV per atom above another structure of this formula, a measured one (COD 1539310) in space group P6_3/mmc.", "The magnetic order is undecided, since the lowest states are too close to rank with confidence."]}, "run_times": {"this_calculation": ["r²SCAN+rVV10 single point with electric field gradients, 4 runs (12 atoms, spin-polarised): from 97 s (972 k-points) to 3.4 min (392 k-points) on 16 vCPUs (AMD EPYC), summing to 10 min."]}}